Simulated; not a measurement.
{"series": "Ions by the loss of Cp from MoCp2Fₙ, in the gas", "what_changes": "the number of F ligands, n", "about": "These values are gathered from the members' own records, and the series may have further members that aren't given here. A pair of members is compared in the methods that have both. The methods disagree on it if two put it in opposite orders, each by more than any stated margin, and it's otherwise too close to tell if one is within that margin. Signs are counted likewise. A percentage is null where the mean size is within the margin. Agreement between methods doesn't show that they're right.", "quantities": [{"quantity": "the threshold at 0 K of dissociative attachment, with the electron on what is lost, in eV", "methods_and_checks": ["A threshold is the least energy that an electron has to bring for the parts at rest, with no barrier or resonance calculated, and a negative one means that the step gives out energy. Single points in PySCF, in a triple-zeta basis with diffuse functions (quadruple zeta for CCSD(T)), on ωB97X-D3(BJ) structures, with a shared spin–orbit shift and, unless the value is vertical, zero-point energy. A member may never have been made. Each ion has the lowest form that any start reached. Other isomers weren't searched for, and may lie lower. Thresholds of attachment aren't checked against measurements."], "members": [{"member": "e⁻ + MoCp2 → MoCp + Cp⁻", "ωB97M-V": 3.65, "PBE0-D3(BJ)": 3.58, "r²SCAN-D4": 3.45, "B2GP-PLYP-D3(BJ)": 3.86}, {"member": "e⁻ + MoCp2F → MoCpF + Cp⁻", "ωB97M-V": 1.63, "PBE0-D3(BJ)": 1.55, "r²SCAN-D4": 1.58, "B2GP-PLYP-D3(BJ)": 1.75}, {"member": "e⁻ + MoCp2F2 → MoCpF2 + Cp⁻", "note": "The methods disagree on the spin of MoCpF2: the doublet is lower in ωB97M-V, by up to 0.04 eV. The relaxed MoCpF2 is taken as the quartet in every method. ", "ωB97M-V": 0.71, "r²SCAN-D4": 0.77, "B2GP-PLYP-D3(BJ)": 1.08}]}, {"quantity": "the threshold at 0 K of dissociative ionisation, in eV", "methods_and_checks": ["A threshold is the least energy that an electron has to bring for the parts at rest, with no barrier or resonance calculated, and a negative one means that the step gives out energy. Single points in PySCF, in a triple-zeta basis with diffuse functions (quadruple zeta for CCSD(T)), on ωB97X-D3(BJ) structures, with a shared spin–orbit shift and, unless the value is vertical, zero-point energy. A member may never have been made. Each ion has the lowest form that any start reached. Other isomers weren't searched for, and may lie lower. The check that follows covers only the members that are marked as within it. On 16 measured thresholds of dissociative ionisation (of halomethanes, three hydrides and three carbonyls), ωB97M-V is off by a mean of 0.25 eV (2.1%), which passes the limit of 3% that was set beforehand, as do its trends."], "members": [{"member": "e⁻ + MoCp2 → MoCp⁺ + Cp + 2 e⁻", "ωB97M-V": 11.18, "PBE0-D3(BJ)": 11.1, "r²SCAN-D4": 11.06, "B2GP-PLYP-D3(BJ)": 11.33}, {"member": "e⁻ + MoCp2F → MoCpF⁺ + Cp + 2 e⁻", "ωB97M-V": 10.1, "PBE0-D3(BJ)": 9.87, "r²SCAN-D4": 9.82, "B2GP-PLYP-D3(BJ)": 10.25}, {"member": "e⁻ + MoCp2F2 → MoCpF2⁺ + Cp + 2 e⁻", "note": "The singlet of MoCpF2⁺ lies too close to its triplet to be sure of its spin.", "ωB97M-V": 9.58, "PBE0-D3(BJ)": 9.44, "r²SCAN-D4": 9.38, "B2GP-PLYP-D3(BJ)": 9.94}], "agreement": {"margin": 0.05, "all methods": {"on_each_member's_sign": {"agree": 3, "disagree": 0}, "on_each_pair's_order": {"agree": 3, "disagree": 0}}, "PBE0-D3(BJ) against ωB97M-V": {"on_each_member's_sign": {"agree": 3, "disagree": 0}, "on_each_pair's_order": {"agree": 3, "disagree": 0}, "mean_difference": -0.15, "mean_absolute_difference_as_percent_of_the_mean_size": 1.5, "mean_absolute_difference_in_changes_between_members_as_percent_of_their_mean_size": 9.4}, "r²SCAN-D4 against ωB97M-V": {"on_each_member's_sign": {"agree": 3, "disagree": 0}, "on_each_pair's_order": {"agree": 3, "disagree": 0}, "mean_difference": -0.2, "mean_absolute_difference_as_percent_of_the_mean_size": 1.9, "mean_absolute_difference_in_changes_between_members_as_percent_of_their_mean_size": 10.0}, "B2GP-PLYP-D3(BJ) against ωB97M-V": {"on_each_member's_sign": {"agree": 3, "disagree": 0}, "on_each_pair's_order": {"agree": 3, "disagree": 0}, "mean_difference": 0.22, "mean_absolute_difference_as_percent_of_the_mean_size": 2.1, "mean_absolute_difference_in_changes_between_members_as_percent_of_their_mean_size": 13.1}}}, {"quantity": "the threshold at 0 K of dissociative attachment, with the electron on what remains, in eV", "methods_and_checks": ["A threshold is the least energy that an electron has to bring for the parts at rest, with no barrier or resonance calculated, and a negative one means that the step gives out energy. Single points in PySCF, in a triple-zeta basis with diffuse functions (quadruple zeta for CCSD(T)), on ωB97X-D3(BJ) structures, with a shared spin–orbit shift and, unless the value is vertical, zero-point energy. A member may never have been made. Each ion has the lowest form that any start reached. Other isomers weren't searched for, and may lie lower. Thresholds of attachment aren't checked against measurements."], "members": [{"member": "e⁻ + MoCp2 → MoCp⁻ + Cp", "ωB97M-V": 4.49, "PBE0-D3(BJ)": 4.34, "r²SCAN-D4": 4.07, "B2GP-PLYP-D3(BJ)": 4.75}, {"member": "e⁻ + MoCp2F → MoCpF⁻ + Cp", "note": "In the reference determinant of B2GP-PLYP-D3(BJ), MoCpF⁻ is a mixture of spins (⟨S²⟩ is 0.96, against 0.75 for a pure doublet), which makes B2GP-PLYP-D3(BJ) less sure.", "ωB97M-V": 2.88, "PBE0-D3(BJ)": 2.9, "r²SCAN-D4": 2.84, "B2GP-PLYP-D3(BJ)": 2.98}, {"member": "e⁻ + MoCp2F2 → MoCpF2⁻ + Cp", "ωB97M-V": 1.16, "PBE0-D3(BJ)": 1.19, "r²SCAN-D4": 1.23, "B2GP-PLYP-D3(BJ)": 1.58}], "agreement": {"margin": 0.05, "all methods": {"on_each_member's_sign": {"agree": 3, "disagree": 0}, "on_each_pair's_order": {"agree": 3, "disagree": 0}}, "PBE0-D3(BJ) against ωB97M-V": {"on_each_member's_sign": {"agree": 3, "disagree": 0}, "on_each_pair's_order": {"agree": 3, "disagree": 0}, "mean_difference": -0.0333, "mean_absolute_difference_as_percent_of_the_mean_size": 2.3, "mean_absolute_difference_in_changes_between_members_as_percent_of_their_mean_size": 5.4}, "r²SCAN-D4 against ωB97M-V": {"on_each_member's_sign": {"agree": 3, "disagree": 0}, "on_each_pair's_order": {"agree": 3, "disagree": 0}, "mean_difference": -0.13, "mean_absolute_difference_as_percent_of_the_mean_size": 6.2, "mean_absolute_difference_in_changes_between_members_as_percent_of_their_mean_size": 14.7}, "B2GP-PLYP-D3(BJ) against ωB97M-V": {"on_each_member's_sign": {"agree": 3, "disagree": 0}, "on_each_pair's_order": {"agree": 3, "disagree": 0}, "mean_difference": 0.26, "mean_absolute_difference_as_percent_of_the_mean_size": 9.1, "mean_absolute_difference_in_changes_between_members_as_percent_of_their_mean_size": 9.6}}}]}